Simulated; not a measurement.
{"formula": "PtS2", "space_group": "R-3m", "property": "point defect", "of": {"defect": "Br on S's site"}, "method": {"name": "HSE06 supercell at one k-point, with the atoms held where r²SCAN+rVV10 left them after a search in PBEsol, and corrected for its size", "program": "VASP 6.6.1, with our DFT code for the band gap and the permittivities, and pydefect 0.10.1 for the correction"}, "notes": ["Charges from +1 to −3 were calculated, in a supercell of 48 atoms whose images lie 9.8 Å apart. There, at one mean-value k-point, away from Γ, VASP relaxed 20 defect structures with PBEsol, and then, with r²SCAN+rVV10, the best at each charge that the defect held. A relaxation stops, often at its first step in the second functional, once it is predicted to gain under 4 meV more in the first or 8 meV in the second, and that gain is counted. One that runs out of steps may have up to 50 meV left. The size correction (after Kumagai and Oba) uses a static permittivity of 6.2 to 15.1 by axis.", "Each charge's spin was chosen at a k-point that splits degenerate levels, and in PBEsol unless another came close there, so a higher one may be the true one. Only the nearest neighbours are listed, so longer bonds may be left out.", "The remaining notes are on the crystal's structure and ground state.", "The gap in r²SCAN+rVV10 is typically 20 to 30% too narrow, by our tests."], "caution": "Some of these results are doubtful; see the notes after them.", "structure": {"cell": {"a": 3.529, "c": 16.569}, "sites": [["Pt", "3a", 0, 0, 0], ["S", "6c", 0, 0, 0.2583]], "relaxed_in": "r²SCAN+rVV10", "starting_structure": "a calculated one from the Open Quantum Materials Database"}, "values": {"host_band_gap_eV": 1.76, "stable_charges": [1, 0, -1], "transition_levels": [{"charges": "+1/0", "above_valence_band_eV": 1.18, "below_conduction_band_eV": 0.58}, {"charges": "0/-1", "above_valence_band_eV": 1.72, "below_conduction_band_eV": 0.04}]}, "ground_state": {"method": "r²SCAN+rVV10", "program": "our DFT code", "energy_above_hull_meV_per_atom": 9, "magnetic_order": "none"}, "notes_on_the_results": {"notes": ["VASP then ran HSE06 on five of the defect's structures and on the perfect cell, with the atoms held. Those are the states that were stable in r²SCAN or might become so, and the hybrid hasn't tested any other charge. The valence-band top is the perfect cell's highest level, moved by r²SCAN's step from its k-point to the true top, and the gap of 1.8 eV is HSE06's by our DFT code. These values leave out spin–orbit coupling, which widens the ground state's gap by 0.02 eV.", "As the Fermi level rises through the gap, the defect's charge goes from +1 to 0, then −1. (+1/0) lies 1.18 eV above the valence-band top and 0.58 eV below the conduction-band bottom. (0/−1) lies 1.72 eV above the valence-band top and 0.04 eV below the conduction-band bottom.", "Counting from the valence-band top, the study from r²SCAN+rVV10's energies, in the same gap, has (+1/0) at 1.16 eV; (0/−1) unsettled at 1.68 eV. That study's energy at a charge of 0 isn't plain r²SCAN's, whose self-interaction tends to spread a carrier. The trapped electron's energy is taken from its orbital, as calculated in the same structure without that carrier.", "At a charge of +1, it has 3 Pt at 2.58 Å, where S had 3 Pt at 2.39 Å, and lies 0.3 Å off the site. At a charge of 0, with one unpaired electron and 78% of the atoms' spin on one Pt and one S, it has 3 Pt at 2.54 to 2.92 Å, where S had 3 Pt at 2.39 Å, and lies 0.5 Å off the site. At a charge of −1, with two unpaired electrons and 75% of the atoms' spin on two Pt and two S, it has 3 Pt at 2.52 to 2.83 Å, where S had 3 Pt at 2.39 Å, and lies 0.5 Å off the site.", "With self-interaction taken out, the study in r²SCAN traps an electron 0.60 eV from the conduction-band bottom, at a charge of 0. Methods can differ by half an eV or more on such a carrier, even on one structure.", "In r²SCAN another spin lay about as low at a charge of −1. The hybrid wasn't run with that spin, so such a charge may be more stable than it seems here.", "The level (0/−1) lies so near the conduction-band bottom that the charge −1 may not be stable.", "The remaining notes are on the crystal's structure and ground state.", "The crystal lies 9 meV per atom above another structure of this formula, a measured one (COD 1541044) in space group P-3m1."], "on_the_method": {"known_error": "Twenty donors' levels were 0.13 eV from measured ones on average, but the eight deeper than 0.1 eV were 0.3 off and the worst 1.2."}}, "run_times": {"this_property": ["Our DFT code, r²SCAN single point, 2 runs (3 atoms): 4 s (196 k-points) and 9 s (784 k-points) on 4 vCPUs.", "Our DFT code, r²SCAN single point with band energies, 2 runs (3 atoms, 196 k-points): 4 s (bands at 31 k-points) and 5 s (bands at 100 k-points) on 4 vCPUs (Intel Xeon).", "Our DFT code, HSE06 single point with band energies, 2 runs (3 atoms, 256 k-points): 11 s (bands at 1 k-point) and 16 s (bands at 4 k-points) on 16 vCPUs.", "Our DFT code, r²SCAN single point with band energies (3 atoms, 320 k-points, bands at 4 k-points): 4 s on 4 vCPUs (AMD EPYC).", "Our DFT code, r²SCAN DFPT Γ-point phonons, permittivity and Born charges with their ground state (3 atoms, 392 k-points, further k-points of its own for the field's response): 26 s on 4 vCPUs (Intel Xeon).", "pydefect, finite-size charge corrections, 32 runs: 2 to 3 s each on 4 vCPUs, summing to 77 s.", "Its runs, timed or not, include those on the perfect crystal, and the semilocal search for the defect's structures."]}}